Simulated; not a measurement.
{"material": "amorphous Ta₇₉La₂₁ oxide", "family": "amorphous high-κ oxides", "design": {"base": "Ta", "second": "La", "second_percent": 21, "third": null, "third_percent": 0, "fourth": null, "fourth_percent": 0, "nitrogen": 0}, "nominal_atomic_percent": {"La": 6.38, "O": 69.6, "Ta": 24.01}, "method": "One cell of this glass, which learned potentials quenched from the melt and DFT then relaxed. One cell's values scatter about the glass's. Springs kept the hot anions from pairing. So fast a quench leaves more disorder than a real glass has, and the composition may really crystallise or unmix. VASP then calculated the cells in r²SCAN+rVV10 at one k-point, without spin. A cell counts as relaxed if no force is over 0.15 eV/Å. A learned potential proposes how the ions follow a strain or a field, and directions in which it slides are pinned. That can leave one cell's modulus a fifth too high. The moduli are Voigt's averages, an upper bound. Neighbours are counted within 1.32 times the cation's usual distance to its three nearest anions, and their means are over the cations. The mean bond length averages each kind of bond's median. The formation energy is from the elements' crystals and molecules, whose runs had their own cutoff and k-meshes, with no correction. The electrons' responses are plain r²SCAN's. The spectrum is of independent electrons on a finer mesh, with the empty bands raised by HSE06's shift. Tauc's line is fitted where α is 30,000 to 200,000 per cm, and no gap is given where it ends well below the cells' lowest transitions. The index is at 633 nm, from ε∞ in a finite field, with that spectrum's dispersion.", "check_against_measurements": {"summary": "Against measurements on dense films and bulk glasses of oxides and oxynitrides, this method's mean error, and its root-mean-square error in a change, were: density 1% low and 5% (45 cases); Young's modulus 18% low and 21% (29 cases); index 1% high and 3% (34 cases); dielectric constant κ 3% low and 37% (76 cases); Tauc gap 13% low and 23% (31 cases, and 1 with no value). Over amorphous materials of all sorts, they were 1% high and 2% for 50 bond lengths, and 1% high and 13% for 53 coordination numbers. No formation energy or thermal conductivity was compared.", "properties": {"density": {"bar": "met", "least_change_taken_as_resolved": "12%"}, "Young's modulus": {"bar": "missed, with an error in a change of 21% (23% among films), against a bar of 11% and 64% for predicting no change", "least_change_taken_as_resolved": "26%"}, "refractive index": {"bar": "missed, with an error in a change of 4.1% among films, against a bar of 3.5% and 19% for predicting no change", "least_change_taken_as_resolved": "7%"}, "dielectric constant κ": {"bar": "missed, with an error in a change of 37% (45% among films), against a bar of 15% and 90% for predicting no change", "least_change_taken_as_resolved": "57%"}, "Tauc gap": {"bar": "missed, with an error in a change of 23%, against a bar of 9% and 39% for predicting no change", "least_change_taken_as_resolved": "26%"}, "mean bond length": {"bar": "missed, with an error in a change of 2.7% among films, against a bar of 2% and 22% for predicting no change", "least_change_taken_as_resolved": "4%"}, "mean coordination number": {"bar": "missed, with an error in a change of 13% (15% among films), against a bar of 10% and 69% for predicting no change", "least_change_taken_as_resolved": "17%"}}}, "atoms_in_the_cell": {"La": 6, "O": 69, "Ta": 24}, "density_g_per_cm3": 7.693, "youngs_modulus_gpa": 95.558, "mean_coordination": 6.167, "mean_bond_length_angstrom": 2.116, "formation_energy_ev_per_atom": -3.19, "bulk_modulus_gpa": 81.196, "shear_modulus_gpa": 36.645, "failures": [], "structure_from_the_learned_potential": {"cubic_cell_side_angstrom": 11.167, "positions_angstrom": {"La": [[1.452, 3.905, 10.325], [4.221, 6.059, 8.981], [0.463, 9.925, 6.905], [9.063, 3.662, 10.635], [6.997, 2.554, 2.645], [3.233, 9.74, 10.546]], "O": [[7.685, 0.455, 1.658], [2.484, 8.663, 5.275], [8.112, 4.632, 1.5], [7.622, 5.887, 10.398], [10.96, 3.859, 3.766], [10.469, 8.189, 4.676], [2.063, 3.229, 1.999], [8.284, 3.411, 8.472], [1.8, 5.705, 0.71], [9.192, 1.272, 3.587], [1.026, 8.128, 9.715], [7.262, 8.101, 0.224], [2.24, 2.925, 7.932], [9.284, 5.884, 5.541], [8.466, 7.163, 2.411], [9.66, 7.755, 9.656], [10.633, 5.288, 9.679], [8.13, 7.224, 7.6], [7.478, 10.885, 4.577], [0.44, 0.766, 2.218], [3.105, 10.85, 1.302], [4.589, 1.854, 6.796], [10.819, 7.579, 7.195], [4.015, 4.551, 11.023], [5.115, 2.527, 4.24], [7.603, 8.105, 4.865], [2.076, 6.01, 5.479], [8.096, 3.946, 4.013], [10.84, 0.406, 5.663], [9.05, 9.978, 0.378], [9.834, 9.818, 2.822], [9.187, 9.768, 6.405], [3.535, 7.759, 2.576], [2.685, 5.559, 3.025], [2.869, 11.161, 6.357], [6.725, 2.894, 0.282], [9.088, 2.436, 5.973], [6.357, 1.263, 9.194], [10.922, 8.141, 1.095], [5.938, 9.724, 6.583], [4.78, 10.802, 4.547], [10.414, 10.515, 9.112], [5.811, 7.553, 8.944], [5.632, 10.376, 11.04], [3.704, 7.43, 11.033], [2.578, 1.145, 3.686], [3.964, 4.891, 7.017], [10.934, 2.501, 9.298], [0.086, 4.16, 6.416], [3.345, 8.309, 7.809], [7.455, 0.821, 7.03], [4.451, 10.656, 8.332], [1.56, 1.653, 11.088], [5.534, 5.914, 1.595], [7.51, 9.612, 9.103], [6.434, 3.841, 6.315], [1.729, 5.635, 8.317], [0.112, 6.36, 2.94], [4.273, 2.099, 1.21], [4.753, 5.691, 4.537], [6.316, 9.307, 2.552], [1.677, 0.214, 8.681], [10.944, 4.091, 0.933], [3.842, 1.67, 9.764], [2.901, 3.305, 5.356], [9.92, 1.266, 0.238], [4.825, 8.161, 5.104], [0.793, 10.358, 11.123], [5.554, 3.738, 8.988]], "Ta": [[10.163, 7.836, 2.821], [3.271, 7.067, 4.344], [7.04, 9.957, 0.902], [0.854, 4.637, 2.348], [9.108, 7.789, 6.019], [9.597, 4.079, 5.057], [3.538, 6.237, 1.306], [4.757, 4.122, 5.498], [9.783, 0.325, 2.035], [7.315, 6.228, 1.146], [2.275, 1.266, 1.747], [0.162, 6.754, 8.802], [9.015, 0.586, 5.525], [6.347, 9.434, 4.452], [1.862, 4.478, 6.585], [3.916, 9.379, 6.481], [6.759, 2.745, 7.878], [4.988, 2.861, 10.837], [10.565, 9.149, 10.695], [3.881, 1.197, 4.947], [0.093, 0.848, 10.041], [6.425, 10.8, 8.198], [3.159, 1.294, 8.088], [7.589, 7.605, 9.356]]}}, "structure_relaxed_by_dft": {"cubic_cell_side_angstrom": 11.067, "positions_angstrom": {"La": [[1.519, 3.812, 10.234], [4.297, 5.968, 8.889], [0.48, 9.784, 6.63], [9.03, 3.582, 10.559], [6.875, 2.558, 2.564], [3.117, 9.557, 10.362]], "O": [[7.591, 0.467, 1.632], [2.46, 8.655, 5.225], [8.13, 4.604, 1.487], [7.42, 5.813, 10.28], [10.884, 3.719, 3.768], [10.469, 8.127, 4.705], [2.174, 3.185, 1.923], [8.228, 3.511, 8.398], [1.776, 5.632, 0.698], [9.109, 1.327, 3.618], [1.04, 8.01, 9.695], [7.166, 8.02, 0.23], [2.137, 2.91, 7.815], [9.191, 5.843, 5.399], [8.382, 7.136, 2.396], [9.573, 7.586, 9.649], [10.589, 5.174, 9.639], [8.037, 7.055, 7.518], [7.363, 10.848, 4.561], [0.474, 0.724, 2.181], [3.205, 10.736, 1.194], [4.53, 1.884, 6.724], [10.691, 7.5, 7.176], [4.031, 4.492, 10.892], [5.061, 2.537, 4.169], [7.544, 8.07, 4.801], [2.007, 5.995, 5.411], [7.982, 3.954, 3.95], [10.702, 0.548, 5.712], [8.964, 9.843, 0.456], [9.723, 9.754, 2.905], [9.092, 9.694, 6.325], [3.492, 7.689, 2.529], [2.665, 5.489, 3.016], [2.805, 0.031, 6.281], [6.766, 2.893, 0.242], [8.746, 2.468, 6.016], [6.227, 1.387, 9.174], [10.911, 8.112, 1.182], [5.892, 9.686, 6.663], [4.728, 10.718, 4.543], [10.258, 10.327, 9.078], [5.734, 7.662, 8.84], [5.754, 10.316, 10.57], [3.733, 7.319, 10.919], [2.541, 1.073, 3.609], [3.881, 4.855, 6.925], [10.816, 2.441, 9.159], [11.064, 4.171, 6.404], [3.263, 8.245, 7.77], [7.406, 0.764, 7.17], [4.303, 10.594, 8.291], [1.51, 1.587, 10.981], [5.5, 5.766, 1.675], [7.643, 9.507, 9.007], [6.373, 3.907, 6.238], [1.761, 5.582, 8.254], [0.054, 6.219, 2.923], [4.366, 2.04, 1.148], [4.735, 5.723, 4.488], [6.224, 9.284, 2.48], [1.592, 0.191, 8.557], [10.901, 3.935, 0.948], [3.692, 1.737, 9.667], [2.831, 3.277, 5.26], [9.81, 1.221, 0.243], [4.797, 8.128, 5.116], [0.825, 10.234, 11.002], [5.527, 3.746, 8.828]], "Ta": [[10.082, 7.77, 2.85], [3.232, 7.053, 4.302], [6.999, 9.898, 0.819], [0.875, 4.537, 2.361], [9.014, 7.682, 5.982], [9.474, 4.004, 5.006], [3.528, 6.114, 1.284], [4.707, 4.128, 5.408], [9.713, 0.351, 2.089], [7.247, 6.156, 1.15], [2.331, 1.232, 1.676], [0.179, 6.643, 8.755], [8.859, 0.577, 5.579], [6.256, 9.37, 4.385], [1.8, 4.454, 6.511], [3.906, 9.355, 6.492], [6.799, 2.728, 7.714], [5.053, 2.793, 10.624], [10.488, 9.018, 10.623], [3.813, 1.23, 4.893], [0.058, 0.794, 9.909], [6.311, 10.661, 8.389], [3.074, 1.291, 7.987], [7.519, 7.532, 9.267]]}}, "run_times": ["melt and quench on the learned potential PET-MAD-S 1.6 (with VASP's single points, to correct its pressure), 6 runs (98 to 99 atoms): 5,753 to 19,646 s each on 4 vCPUs (AMD EPYC).", "r²SCAN+rVV10 relaxation in VASP, 6 runs (98 to 99 atoms): 808 to 2,446 s each on 16 vCPUs (AMD EPYC, Intel Xeon).", "r²SCAN response to a field in VASP, 4 runs (98 to 99 atoms): 2,700 to 4,158 s each on 16 vCPUs (AMD EPYC, Intel Xeon).", "r²SCAN+rVV10 force constants in VASP, 4 runs (98 to 99 atoms): 918 to 1,286 s each on 16 vCPUs (AMD EPYC).", "r²SCAN+rVV10 elastic constants in VASP, 6 runs (98 to 99 atoms): 1,095 to 2,349 s each on 16 vCPUs (AMD EPYC, Intel Xeon).", "HSE06 levels in VASP, 4 runs (98 to 99 atoms): 361 to 589 s each on 16 vCPUs (AMD EPYC).", "r²SCAN optical spectrum in VASP, 4 runs (98 to 99 atoms): 1,024 to 1,320 s each on 16 vCPUs (AMD EPYC)."]}